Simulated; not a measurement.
{"formula": "CaAg2F4", "space_group": "Cmmm", "property": "electric field gradients and quadrupole couplings", "method": {"name": "r²SCAN", "program": "dft", "known_error": "In our tests on 74 crystals, 83 quadrupole couplings of various elements lay typically 10% from the measured ones, and within 25% four times in five, though small ones can be far off."}, "notes": ["The gradients are for atoms at rest. Vzz is the tensor's principal value of largest size. A coupling is the size of eQVzz/h, for the isotope's tabulated quadrupole moment Q (Stone, IAEA, INDC(NDS)-0833, 2021). A site's number counts its element's sites in the structure's order.", "The remaining notes are on the crystal's structure and ground state.", "r²SCAN puts Cu's and Ag's filled d levels too high, so such a compound's gap is typically 1 to 2 eV too narrow, and can close."], "structure": {"cell": {"a": 6.664, "b": 10.002, "c": 3.592}, "sites": [["Ag", "4e", 0.25, 0.25, 0], ["Ca", "2c", 0.5, 0, 0.5], ["F", "4g", 0.293, 0, 0], ["F", "4j", 0, 0.2762, 0.5]], "relaxed_in": "r²SCAN", "starting_structure": "a calculated one from the Alexandria database"}, "values": {"sites": {"Ag": {"Vzz_1e21_V_per_m2": 2.52, "asymmetry": 0.21}, "Ca": {"Vzz_1e21_V_per_m2": 2.87, "asymmetry": 0.7, "Vzz_axis": "along a", "isotope": "43Ca", "quadrupole_coupling_size_MHz": 2.83, "highest_NQR_line_MHz": 0.575}, "F1": {"Vzz_1e21_V_per_m2": 4.55, "asymmetry": 0.51}, "F2": {"Vzz_1e21_V_per_m2": -4.57, "asymmetry": 0.26}}}, "ground_state": {"method": "r²SCAN", "program": "dft", "energy_above_hull_meV_per_atom": 128, "magnetic_order": "none"}, "run_times": {"this_property": ["r²SCAN single point with electric field gradients (7 atoms, 324 k-points): 10 s on 4 vCPUs (AMD EPYC)."]}}